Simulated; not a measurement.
{"formula": "ScAu2", "space_group": "I4/mmm", "property": "surface energy and work function", "of": {"face": "(1 0 1)", "terminations": ["Sc, with Au at 1.11 Å beneath it as cut", "Au, with Au at 1.07 Å beneath it as cut"]}, "method": {"name": "r²SCAN on a slab", "program": "dft", "known_error": "In our r²SCAN tests, work functions were 0.2 eV too low on average and up to 0.7 (37 faces of 16 crystals), and five elements' mean surface energies within 21% of measurement; compounds' are untested."}, "notes": ["The surface stress is rough: in our test on one face of a metal, it went from 0.8 to 1.9 N/m with the mesh and the thickness.", "The cut breaks 29.9 Sc–Au (2.88 to 2.95 Å), 12.0 Au–Au (2.93 Å) and 6.0 Sc–Sc (3.54 Å) bonds per nm², for the two new faces together.", "The slab's two sides differ, so its energy and stress are their means, and any pair of numbers is in the order of the terminations.", "The slab is bare and stoichiometric. A learned potential (PET-OMat) chose its cut and starting positions, from which r²SCAN relaxed it, with its middle held. A reconstruction may have been missed, and no other thickness was tried.", "The values leave out spin–orbit coupling."], "values": {"mean_surface_energy_J_per_m2": 1.68, "work_function_eV": [3.14, 4.43], "mean_tensile_surface_stress_averaged_over_directions_N_per_m": 1.2, "outer_atoms_move_out_from_slab_middle_A": [{"Sc": -0.2}, {"Au": -0.14}]}, "structure": {"cell": {"a": 3.542, "c": 8.757}, "sites": [["Sc", "2a", 0, 0, 0], ["Au", "4e", 0, 0, 0.3368]], "relaxed_in": "r²SCAN", "starting_structure": "a calculated one from the Materials Project", "slab": {"atoms": 15, "thickness_A": 16.4, "surface_cell": {"a": 3.54, "b": 5.04, "gamma": 110.6}}}, "ground_state": {"method": "r²SCAN", "program": "dft", "energy_above_hull_meV_per_atom": 0, "magnetic_order": "none"}, "notes_on_the_results": {"notes": ["Another cut of this face gives 1.65 J/m², as the mean of its two sides.", "Another cut of this face gives 1.7 J/m²."]}, "run_times": {"this_property": ["The learned potential PET-OMat, first guess at the structure, which DFT may not use (3 atoms): 12 s on 4 vCPUs (AMD EPYC).", "The learned potential PET-OMat, screening and relaxations of candidate slabs, 3 runs (at most 112 atoms): from 31 s (1 face) to 71 s (12 faces) on 16 vCPUs (AMD EPYC), summing to 2.3 min.", "r²SCAN relaxation in a fixed cell, 5 runs (cell with vacuum): from 10 s (12 atoms, 121 k-points, 4 steps) to 2.4 min (30 atoms, 48 k-points, 6 steps) on 16 vCPUs (AMD EPYC), summing to 3.8 min.", "r²SCAN single point, 5 runs: from 17 s (18 atoms, 121 k-points, cell with vacuum) to 1.9 min (30 atoms, 88 k-points, cell with vacuum) on 16 vCPUs (AMD EPYC), summing to 3.8 min.", "r²SCAN single point, 4 runs: from 20 s (3 atoms, 3,146 k-points) to 32 s (3 atoms, 5,120 k-points) on 4 vCPUs (AMD EPYC), summing to 1.8 min.", "Together these used 2.8 vCPU-hours.", "These runs were for 5 cuts of its faces together."]}}